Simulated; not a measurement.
{"subject": "InGaZnO₄ with Sr on 25% of the Zn sites (3.1×10²¹ cm⁻³)", "series": ["Dopants on 25% of the Zn sites of InGaZnO₄ (3.1×10²¹ cm⁻³)", "Sr on Zn in InGaZnO₄"], "host": {"name": "InGaZnO₄", "space_group": "R3m", "conventional_vectors_ang": {"a": [-1.655, 2.867, 0.0], "b": [3.311, 0.0, 0.0], "c": [0.0, 0.0, -25.765]}, "about": "Its lattice was relaxed beforehand in our DFT code, with r²SCAN. It's a crystal with its Ga and Zn in separate layers. Real IGZO has those mixed, and in transistors is mostly amorphous.", "conduction_edge_at": "Γ", "valence_edge_at": "0.33 of the way from Γ to Z"}, "cell": {"about": "One neutral dopant in a periodic cell with the undoped lattice, so the dopants form an ordered array, all of them substitutional, with no pairs, clusters or compensating defects. It doesn't show whether so much can be dissolved, or how much of it would be active in a real sample. In particular, one neutral dopant can't form a negative DX centre by taking another's electron.", "formula": "Zn3In4Ga4O16Sr", "nearest_dopants_apart_ang": 6.6, "vectors_ang": [[-3.311, 5.734, 0.0], [6.621, 0.0, 0.0], [0.0, -3.823, -8.588]]}, "structure": {"method": "r²SCAN in VASP 6.6.1 (our patched build), on a k-mesh of 4×4×4, shifted off Γ, with our own optimiser. PBEsol first relaxed 6 starts with no symmetry in a cell of 63 atoms: the dopant on its site, with its neighbours moved out or in, with a bond broken in either of two ways, and shaken. r²SCAN then relaxed the lowest few there, each with the symmetry that it nearly had, and the best once more with no symmetry and a bond stretched. The lowest, and up to three others that might be lower at this concentration, were then relaxed in this cell. A form with less symmetry is taken only if it's lower by about 0.03 eV. In r²SCAN, a dopant whose valence differs from the replaced atom's began with a moment, and unless one is given lost it, or was lower without it. A hybrid's own relaxation, which wasn't run, might trap a carrier that this leaves free.", "site": "Zn site, beside 4 O", "point_group": "3m", "keeps_the_site's_symmetry": true, "dopant's_move_ang": 0.09, "bonds_ang": ["O 2.237", "O 2.272", "O 2.272", "O 2.272"], "the_replaced_atom's_bonds_ang": ["O 1.969", "O 1.993", "O 1.993", "O 1.993"], "atoms_near_the_dopant_ang": ["Sr 0.000 0.000 0.000", "O 0.000 0.000 -2.237", "O 1.852 -1.069 0.767", "O -1.852 -1.069 0.767", "O 0.000 2.138 0.767", "O 0.000 0.000 2.511", "Ga 1.665 -0.962 2.658", "Ga -1.665 -0.962 2.658", "Ga 0.000 1.923 2.658"]}, "lattice_strain": {"method": "r²SCAN in VASP 6.6.1 (our patched build): the doped cell's stress, less the undoped cell's and corrected for the plane waves' cutoff and the forces left on its atoms, over the host's stiffness. This is the strain that would free the cell, to first order, averaged over the dopant's orientations. It includes the free carriers' own effect. The bands below are at the undoped lattice, and the gap's further change is the undoped host's under this strain, in r²SCAN.", "known_error": "Against measured lattices, for 17 dopants in Si, Ge, diamond, GaAs, GaSb and two oxides, the median error in the strain over the dopants' density was 0.25 Å³, or 9%, with every sign right, which passed our check. In those oxides, Nb's in SrTiO₃ was 1% too large, and Sn's in In₂O₃ 37% too small. It has no layered host.", "mean_linear_strain_percent": 1.5, "by_axis_percent": {"across c": 0.908, "along c": 2.683}, "linear_strain_over_the_dopants'_density_ang3": 4.89, "gap's_further_change_eV": -0.203}, "bands": {"method": "Each method is a self-consistent run in VASP 6.6.1 (our patched build) on the structure above, with a Gaussian smearing of 0.08 eV and no spin–orbit coupling. Our own script unfolds its orbitals by projecting them on the host's Bloch states. A doped cell's band edge is where most of the weight of the host's edge state has gone, so the dopant's own states may lie in the gap beyond it. Where the dopant splits degenerate states, an edge or valley is the mean of those that fold onto one k-point of the cell. Changes are from the same cell with no dopant, and an edge's own shift is against the mean potential at the cores of the host's atoms beyond the dopant's neighbours. A share on an atom is that of the weight within all the atoms' spheres. Carriers count as free where over half of their orbital (or 35%, if that gives a whole number of them) lies on the host's few states nearest the edge, or nearly all on its nearest dozen, and the edge itself holds some. Two filled orbitals that share one such state evenly count as one. The plane waves reach 430 eV, with the PAW files Ga_d_GW, In_d_GW, O_GW, Sr_sv and Zn_GW. The array folds host states near the conduction edge onto each other, and the dopant's self-consistent potential mixes them. The scattering potential is the root-mean-square matrix element between those that first become nearly level, about 2.69 eV from the edge and 1.12 Å⁻¹ apart, times the cell's volume. Where a second band is nearly level at the same wavevector, the mean includes the element with it too, which may be zero by symmetry. In the Born approximation the rate of scattering between them goes as its square. It isn't a mobility, and says nothing of scattering between other states. It's left out where the dopant mixes them strongly with further levels.", "known_error": "For 11 isovalent dopants in tetrahedral hosts and In₂O₃, HSE06's change of gap, with the lattice free, always had the measured sign, and a median error of 0.02 eV, or 18% (15 to 34% in the meta-GGAs). It missed our check on the differences between one host's dopants. In our tests on F in ZnO and Al in Si, a cutoff of 620 eV with finer grids moved the meta-GGAs' change of gap, Fermi level and mass by at most 1%. For Al in 54 atoms of Si, a finer k-mesh moved HSE06's by 3%, 1% and under 1%. The array's shape matters. For 147 dopants in two shapes of cell, scaled to one concentration, r²SCAN's change of gap differed by a median of 0.012 eV (28% of it), and for one in ten by over 0.04 eV, or more than its own size. ", "HSE06, a screened hybrid": {"k_mesh": "3×3×3, through Γ", "spin": "It was run without spin.", "outcome": "It gives no free carriers.", "undoped_gap_eV": 2.996, "gap_change_eV": 0.392, "conduction_edge": {"shift_eV": 0.157, "weight_kept_percent": 91, "on_the_dopant_percent": 1.2}, "valence_edge": {"shift_eV": -0.235, "weight_kept_percent": 65, "on_the_dopant_percent": 1.6, "split_between": [{"shift_eV": -0.455, "weight_percent": 8}, {"shift_eV": -0.235, "weight_percent": 65}]}, "gap_between_the_cell's_filled_and_empty_bands_at_the_k_points_run_eV": 3.313, "conduction_band_at_the_level_that_one_electron_for_each_dopant_would_reach": {"slope_over_the_undoped_band's": 1.0, "at_each_pair_of_k_points": [1.0, 1.0], "with_only_the_seven_nearest_put_down_to_the_array": 0.98, "with_the_array's_own_slowing": 0.96, "weight_kept_percent": 90, "on_the_dopant_percent": 1.1, "mostly_in_its_shell": "s", "on_the_replaced_atom_when_undoped_percent": 2.0}, "scattering_potential_for_electrons_eV_ang3": 39.0, "notes": ["The cell's own gap is narrower than that between these edges, since other states lie between them."]}, "r²SCAN, a meta-GGA": {"k_mesh": "6×6×6, shifted off Γ", "spin": "It was run without spin.", "outcome": "It gives no free carriers.", "undoped_gap_eV": 1.748, "gap_change_eV": 0.434, "conduction_edge": {"shift_eV": 0.169, "weight_kept_percent": 90, "on_the_dopant_percent": 1.2}, "valence_edge": {"shift_eV": -0.265, "weight_kept_percent": 72, "on_the_dopant_percent": 2.0}, "gap_between_the_cell's_filled_and_empty_bands_at_the_k_points_run_eV": 2.138, "conduction_band_at_the_level_that_one_electron_for_each_dopant_would_reach": {"slope_over_the_undoped_band's": 1.0, "at_each_pair_of_k_points": [1.0, 1.0], "with_only_the_seven_nearest_put_down_to_the_array": 0.98, "with_the_array's_own_slowing": 0.96, "weight_kept_percent": 89, "on_the_dopant_percent": 1.0, "mostly_in_its_shell": "s", "on_the_replaced_atom_when_undoped_percent": 1.9}, "scattering_potential_for_electrons_eV_ang3": 41.0}, "TASK, a meta-GGA made for band gaps": {"k_mesh": "6×6×6, shifted off Γ", "spin": "It was run without spin.", "outcome": "It gives no free carriers.", "undoped_gap_eV": 2.669, "gap_change_eV": 0.469, "conduction_edge": {"shift_eV": 0.177, "weight_kept_percent": 90, "on_the_dopant_percent": 1.0}, "valence_edge": {"shift_eV": -0.292, "weight_kept_percent": 74, "on_the_dopant_percent": 1.9}, "gap_between_the_cell's_filled_and_empty_bands_at_the_k_points_run_eV": 3.107, "conduction_band_at_the_level_that_one_electron_for_each_dopant_would_reach": {"slope_over_the_undoped_band's": 1.01, "at_each_pair_of_k_points": [1.01, 1.01], "with_only_the_seven_nearest_put_down_to_the_array": 0.99, "with_the_array's_own_slowing": 0.96, "weight_kept_percent": 90, "on_the_dopant_percent": 0.8, "mostly_in_its_shell": "s", "on_the_replaced_atom_when_undoped_percent": 1.9}, "scattering_potential_for_electrons_eV_ang3": 44.0}, "LAK, a meta-GGA made for gaps and bonding": {"k_mesh": "6×6×6, shifted off Γ", "spin": "It was run without spin.", "outcome": "It gives no free carriers.", "undoped_gap_eV": 1.981, "gap_change_eV": 0.441, "conduction_edge": {"shift_eV": 0.165, "weight_kept_percent": 90, "on_the_dopant_percent": 1.2}, "valence_edge": {"shift_eV": -0.275, "weight_kept_percent": 73, "on_the_dopant_percent": 1.9}, "gap_between_the_cell's_filled_and_empty_bands_at_the_k_points_run_eV": 2.385, "conduction_band_at_the_level_that_one_electron_for_each_dopant_would_reach": {"slope_over_the_undoped_band's": 1.0, "at_each_pair_of_k_points": [1.0, 1.0], "with_only_the_seven_nearest_put_down_to_the_array": 0.98, "with_the_array's_own_slowing": 0.96, "weight_kept_percent": 89, "on_the_dopant_percent": 1.1, "mostly_in_its_shell": "s", "on_the_replaced_atom_when_undoped_percent": 2.0}, "scattering_potential_for_electrons_eV_ang3": 41.0}, "agreement": "The methods agree on the number of free carriers. At the undoped lattice the gap widens in HSE06, r²SCAN, TASK and LAK."}, "run_times": ["PBEsol relaxation of a doped cell in VASP, 6 runs (63 atoms): 312 to 1,136 s each on 8 vCPUs (AMD EPYC, Intel Xeon).", "r²SCAN relaxation of a doped cell in VASP, 2 runs (63 atoms): 2,707 to 4,481 s each on 32 vCPUs (AMD EPYC).", "r²SCAN relaxation of a doped cell in VASP (28 atoms): 1,638 s on 8 vCPUs (AMD EPYC).", "r²SCAN stress of the doped cell in VASP (28 atoms): 624 s on 16 vCPUs (Intel Xeon).", "r²SCAN stress of the undoped cell in VASP (28 atoms): 1,023 s on 16 vCPUs (AMD EPYC).", "r²SCAN bands of the doped cell in VASP (28 atoms): 683 s on 16 vCPUs (AMD EPYC).", "r²SCAN bands of the undoped cell in VASP (28 atoms): 681 s on 16 vCPUs (AMD EPYC).", "TASK bands of the doped cell in VASP (28 atoms): 642 s on 16 vCPUs (Intel Xeon).", "TASK bands of the undoped cell in VASP (28 atoms): 800 s on 16 vCPUs (Intel Xeon).", "LAK bands of the doped cell in VASP (28 atoms): 427 s on 16 vCPUs (Intel Xeon).", "LAK bands of the undoped cell in VASP (28 atoms): 643 s on 16 vCPUs (AMD EPYC).", "HSE06 bands of the doped cell in VASP (28 atoms): 2,381 s on 32 vCPUs (AMD EPYC).", "HSE06 bands of the undoped cell in VASP (28 atoms): 2,366 s on 32 vCPUs (AMD EPYC)."]}